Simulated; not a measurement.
{"formula": "Y3Mg3PdGa2", "space_group": "P-62m", "property": "surface energy and work function", "of": {"face": "(1 1 -2 0)", "terminations": ["half a plane of Mg, with 2 Mg at 1.03 Å beneath it as cut", "half a plane of Mg, with 2 Y at 0.24 Å beneath it as cut"]}, "method": {"name": "r²SCAN on a slab", "program": "dft", "known_error": "In our r²SCAN tests, work functions were 0.2 eV too low on average and up to 0.7 (37 faces of 16 crystals), and five elements' mean surface energies within 21% of measurement; compounds' are untested."}, "notes": ["The surface stress is rough: in our test on one face of a metal, it went from 0.8 to 1.9 N/m with the mesh and the thickness.", "The cut leaves half of one plane on each side, and a face that ends in a whole plane can have very different values.", "The cut breaks 20.1 Y–Mg (3.32 to 3.41 Å), 7.3 Y–Ga (3.08 Å), 5.5 Mg–Ga (2.85 Å), 1.8 Mg–Mg (3.04 Å), 1.8 Mg–Pd (2.78 Å) and 1.8 Y–Pd (3.04 Å) bonds per nm², for the two new faces together.", "The slab's two sides differ, so its energy and stress are their means, and any pair of numbers is in the order of the terminations.", "The slab is bare and stoichiometric. A learned potential (PET-OMat) chose its cut and starting positions, from which r²SCAN relaxed it, with its middle held. A reconstruction may have been missed, and no other thickness was tried."], "structure": {"cell": {"a": 7.324, "c": 4.312}, "sites": [["Y", "3f", 0.4152, 0, 0], ["Mg", "3g", 0.7601, 0, 0.5], ["Pd", "1a", 0, 0, 0], ["Ga", "2d", "1/3", "2/3", 0.5]], "relaxed_in": "r²SCAN", "starting_structure": "a calculated one from the Open Quantum Materials Database", "slab": {"atoms": 54, "thickness_A": 11.0, "surface_cell": {"a": 4.31, "b": 25.37, "gamma": 90.0}}}, "values": {"mean_surface_energy_J_per_m2": 1.25, "work_function_eV": [3.5, 2.81], "mean_tensile_surface_stress_averaged_over_directions_N_per_m": 1.0, "outer_atoms_move_out_from_slab_middle_A": [{"Mg": -0.16}, {"Mg": -0.04}]}, "ground_state": {"method": "r²SCAN", "program": "dft", "energy_above_hull_meV_per_atom": 0, "magnetic_order": "none"}, "notes_on_the_results": {"notes": ["Another cut of this face gives 1.19 J/m², as the mean of its two sides."]}, "run_times": {"this_property": ["The learned potential PET-OMat, first guess at the structure, which DFT may not use (9 atoms): 7 s on 4 vCPUs (AMD EPYC).", "The learned potential PET-OMat, screening and relaxations of candidate slabs, 3 runs (at most 112 atoms): from 20 s (1 face) to 3.4 min (11 faces) on 16 vCPUs (AMD EPYC), summing to 4.3 min.", "r²SCAN relaxation in a fixed cell, 6 runs (cell with vacuum): from 16 s (27 atoms, 25 k-points, 4 steps) to 1.8 min (54 atoms, 18 k-points, 5 steps) on 16 vCPUs (AMD EPYC), summing to 4.5 min.", "r²SCAN single point, 8 runs: from 37 s (27 atoms, 65 k-points, cell with vacuum) to 99 s (54 atoms, 39 k-points, cell with vacuum) on 16 vCPUs, summing to 8.2 min.", "r²SCAN single point, 3 runs (9 atoms): from 53 s (1,024 k-points) to 2.3 min (1,144 k-points) on 4 vCPUs (Intel Xeon), summing to 5.3 min.", "Together these used 4.9 vCPU-hours.", "These runs were for 6 cuts of its faces together."]}}